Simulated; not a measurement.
{"formula": "La2Ce2O7", "space_group": "Fd-3m", "property": "Bader charges", "method": {"name": "r²SCAN, with Bader's analysis of the density", "program": "our DFT code", "known_error": "In our tests on over 100 crystals, our DFT code's and VASP's mean charges of an element differed by 0.01 e in the median, and by about 0.3 e at most, in perchlorates, where our DFT code's match a calculation with all the electrons."}, "notes": ["Sites are numbered by element in the order of the structure's list, and are given only where an element's atoms differ by 0.05 e or more.", "A Bader charge is not an oxidation state: in a salt it's usually smaller, and in an alloy it also counts how the atoms share the space.", "Our own script averages the atoms' charges, and gives any maximum of the density on a bond between two like atoms of a non-metal or metalloid to those atoms.", "The remaining notes are on the crystal's structure and ground state.", "The gap in r²SCAN is typically 20 to 30% too narrow, by our tests."], "structure": {"origin_choice": 2, "cell": {"a": 11.188}, "sites": [["La", "16c", 0, 0, 0], ["Ce", "16d", 0.5, 0.5, 0.5], ["O", "8a", 0.125, 0.125, 0.125], ["O", "48f", 0.4058, 0.125, 0.125]], "relaxed_in": "r²SCAN", "starting_structure": "a calculated one from the Materials Project"}, "values": {"mean_charges_e": {"La": 2.18, "Ce": 2.33, "O": -1.29}, "charges_of_unlike_sites_e": {"O1": -1.39, "O2": -1.27}, "mean_basin_volumes_Å3": {"La": 18.8, "Ce": 16.2, "O": 15.0}}, "ground_state": {"method": "r²SCAN", "program": "our DFT code", "energy_above_hull_meV_per_atom": 15, "magnetic_order": "none"}, "run_times": {"this_property": ["Our DFT code, r²SCAN single point with Bader charges (22 atoms, 5×5×5 k-mesh): 30 s on 4 vCPUs (Intel Xeon)."]}}